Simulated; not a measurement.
{"series": "adsorption of a growth species, as the face changes (reaction: GaCl(g) → GaCl*; crystal: GaN; cover: H)", "what_changes": "the face", "about": "These values are gathered from the members' own records, and the series may have further members that aren't given here. A pair of members is compared in the methods that have both. The methods disagree on it if two put it in opposite orders, each by more than any stated margin, and it's otherwise too close to tell if one is within that margin. Signs are counted likewise. A percentage is null where the mean size is within the margin. Agreement between methods doesn't show that they're right.", "quantities": [{"quantity": "the adsorption energy, in eV", "methods_and_checks": ["Plane-wave PAW DFT on slabs in the DFT code, with no zero-point terms. A learned potential proposed the structures, r²SCAN+rVV10 converged them, and any other method is a single point on those. This sort of step hasn't been checked against measurements. Where 17 of our saddles' energies from the gas were set against experiments, mostly for small molecules on silicon and metals, r²SCAN+rVV10 was off by 0.38 eV on average (70% of their mean size), and too low in 16. On the same structures the error was 0.30 eV (55%) in rev-vdW-DF2, 0.28 eV (51%) in RPBE. RPBE has no dispersion term, so can put a state that dispersion binds, as it does a large adsorbed molecule, far too high. The methods' agreement is therefore also counted without it."], "members": [{"member": "(000-1), with one top atom in four uncovered", "r²SCAN+rVV10": -1.56, "HSE06-D3(BJ)": -1.68, "rev-vdW-DF2": -1.31, "RPBE": -0.65, "ωB97M-V": -1.5}, {"member": "(0001), with one top atom in four uncovered", "r²SCAN+rVV10": -1.85, "HSE06-D3(BJ)": -1.99, "rev-vdW-DF2": -1.6, "RPBE": -0.88, "ωB97M-V": -1.72}, {"member": "(0001)-2×2 with N adatoms", "note": "Its own record lists a doubt. It opens a bond of the surface's as it binds.", "r²SCAN+rVV10": -1.76, "HSE06-D3(BJ)": -1.84, "rev-vdW-DF2": -1.29, "RPBE": -0.82, "ωB97M-V": -1.63}], "agreement": {"margin": 0.03, "all methods but RPBE": {"on_each_member's_sign": {"agree": 3, "disagree": 0}, "on_each_pair's_order": {"agree": 2, "disagree": 0, "too_close_to_tell": 1}}, "all methods": {"on_each_member's_sign": {"agree": 3, "disagree": 0}, "on_each_pair's_order": {"agree": 2, "disagree": 0, "too_close_to_tell": 1}}, "HSE06-D3(BJ) against r²SCAN+rVV10": {"on_each_member's_sign": {"agree": 3, "disagree": 0}, "on_each_pair's_order": {"agree": 3, "disagree": 0}, "mean_difference": -0.113, "mean_absolute_difference_as_percent_of_the_mean_size": 6.6, "mean_absolute_difference_in_changes_between_members_as_percent_of_their_mean_size": 20.7}, "rev-vdW-DF2 against r²SCAN+rVV10": {"on_each_member's_sign": {"agree": 3, "disagree": 0}, "on_each_pair's_order": {"agree": 2, "disagree": 0, "too_close_to_tell": 1}, "mean_difference": 0.323, "mean_absolute_difference_as_percent_of_the_mean_size": 18.8, "mean_absolute_difference_in_changes_between_members_as_percent_of_their_mean_size": 75.9}, "ωB97M-V against r²SCAN+rVV10": {"on_each_member's_sign": {"agree": 3, "disagree": 0}, "on_each_pair's_order": {"agree": 3, "disagree": 0}, "mean_difference": 0.107, "mean_absolute_difference_as_percent_of_the_mean_size": 6.2, "mean_absolute_difference_in_changes_between_members_as_percent_of_their_mean_size": 24.1}, "RPBE against r²SCAN+rVV10": {"on_each_member's_sign": {"agree": 3, "disagree": 0}, "on_each_pair's_order": {"agree": 3, "disagree": 0}, "mean_difference": 0.94, "mean_absolute_difference_as_percent_of_the_mean_size": 54.5, "mean_absolute_difference_in_changes_between_members_as_percent_of_their_mean_size": 20.7}}}]}